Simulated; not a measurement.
{"series": "A free film of α-PbO₂-type (Pbcn) GeO2 with (100) faces, 6 layers of cations thick, at its crystal's own lattice, with both faces ended alike", "what_changes": "the ending", "about": "These values are gathered from the members' own records, and the series may have further members that aren't given here. A pair of members is compared in the methods that have both. The methods disagree on it if two put it in opposite orders, each by more than any stated margin, and it's otherwise too close to tell if one is within that margin. Signs are counted likewise. A percentage is null where the mean size is within the margin. Agreement between methods doesn't show that they're right.", "quantities": [{"quantity": "the film's gap, in eV", "methods_and_checks": [{"for": ["bare"], "about": "Single points, in VASP unless another code is named, on r²SCAN+rVV10 structures that the learned potential PET-MAD searched, at 0 K with static nuclei. One-shot HSE06 is HSE06's energy and levels on r²SCAN+rVV10's orbitals, without self-consistency. The crystals' ionisation energies in HSE06, one-shot or self-consistent, against 9 from photoemission on oxides and GaN: 7% off on average (our mark is 10%), and 3 are too large in size; the changes between them are 71% off (mark 50%), and 24 of 27 go the right way. This missed our marks. A search with twice the effort, from another seed, found a lower form, by over 0.02 J/m², in 0 of 40 bare films that keep their phase. The largest gain was 0.00 J/m², or 0% of their mean surface energy. The records give the forms so found, but a film with no such start may have missed as much. One-shot gaps are wider than self-consistent ones by 10% in TiO2, 32% in CeO2, and within 5% of them in our other compounds that had both."}, {"for": ["1 × (H2O taken up) on each face", "3 × (H2O taken up) on each face", "1 × (HF taken up) on each face"], "about": "Single points, in VASP unless another code is named, on r²SCAN+rVV10 structures that the learned potential PET-MAD searched, at 0 K with static nuclei. One-shot HSE06 is HSE06's energy and levels on r²SCAN+rVV10's orbitals, without self-consistency. The crystals' ionisation energies in HSE06, one-shot or self-consistent, against 9 from photoemission on oxides and GaN: 7% off on average (our mark is 10%), and 3 are too large in size; the changes between them are 71% off (mark 50%), and 24 of 27 go the right way. This missed our marks. A search with twice the effort, from another seed, found a lower form, by over 0.02 J/m², in 3 of 34 films with an ending or moved ions that keep their phase. The largest gain was 0.09 J/m², or 8% of their mean surface energy. The records give the forms so found, but a film with no such start may have missed as much. With hydrogen on the faces, the levels depend on which of several nearly tied arrangements is lowest. In 33 of our first 94 watered films with several forms, those within 0.1 eV of each other differed by over 0.5 eV in the vacuum's step, and by up to 1.9 eV, or 30% of an ionisation energy. One-shot gaps are wider than self-consistent ones by 10% in TiO2, 32% in CeO2, and within 5% of them in our other compounds that had both."}], "members": [{"member": "bare", "r²SCAN+rVV10": 2.42, "one-shot HSE06": 3.59}, {"member": "1 × (H2O taken up) on each face", "note": "It was cut through a plane of cations, which left at least one face grooved or stepped, with its outer plane only partly filled. Its layers here are equal groups of cations in order of their heights as cut, and one may span two planes. It lies on another cut of the crystal than the one that breaks the fewest bonds, on which it ended higher or left its phase. Like films may lie on either cut, and a difference between them can be mainly due to that. The bare film that its change counts from lies on another cut of the crystal, so that change includes rearranging the film from one cut to the other.", "r²SCAN+rVV10": 3.31, "one-shot HSE06": 4.5}, {"member": "3 × (H2O taken up) on each face", "note": "Some of its molecules are on no cation, and its levels depend on how those are turned, so they aren't compared."}, {"member": "1 × (HF taken up) on each face", "note": "It was cut through a plane of cations, which left at least one face grooved or stepped, with its outer plane only partly filled. Its layers here are equal groups of cations in order of their heights as cut, and one may span two planes. It lies on another cut of the crystal than the one that breaks the fewest bonds, on which it ended higher or left its phase. Like films may lie on either cut, and a difference between them can be mainly due to that. The bare film that its change counts from lies on another cut of the crystal, so that change includes rearranging the film from one cut to the other.", "r²SCAN+rVV10": 3.33, "one-shot HSE06": 4.52}], "agreement": {"margin": 0.05, "one-shot HSE06 against r²SCAN+rVV10": {"on_each_member's_sign": {"agree": 3, "disagree": 0}, "on_each_pair's_order": {"agree": 2, "disagree": 0, "too_close_to_tell": 1}, "mean_difference": 1.18, "mean_absolute_difference_as_percent_of_the_mean_size": 39.2, "mean_absolute_difference_in_changes_between_members_as_percent_of_their_mean_size": 2.2}}}, {"quantity": "the crystal's ionisation energy through the film's faces, as their mean, in eV", "methods_and_checks": [{"for": ["bare"], "about": "Single points, in VASP unless another code is named, on r²SCAN+rVV10 structures that the learned potential PET-MAD searched, at 0 K with static nuclei. One-shot HSE06 is HSE06's energy and levels on r²SCAN+rVV10's orbitals, without self-consistency. The crystals' ionisation energies in HSE06, one-shot or self-consistent, against 9 from photoemission on oxides and GaN: 7% off on average (our mark is 10%), and 3 are too large in size; the changes between them are 71% off (mark 50%), and 24 of 27 go the right way. This missed our marks. A search with twice the effort, from another seed, found a lower form, by over 0.02 J/m², in 0 of 40 bare films that keep their phase. The largest gain was 0.00 J/m², or 0% of their mean surface energy. The records give the forms so found, but a film with no such start may have missed as much. One-shot gaps are wider than self-consistent ones by 10% in TiO2, 32% in CeO2, and within 5% of them in our other compounds that had both."}, {"for": ["1 × (H2O taken up) on each face", "3 × (H2O taken up) on each face", "1 × (HF taken up) on each face"], "about": "Single points, in VASP unless another code is named, on r²SCAN+rVV10 structures that the learned potential PET-MAD searched, at 0 K with static nuclei. One-shot HSE06 is HSE06's energy and levels on r²SCAN+rVV10's orbitals, without self-consistency. The crystals' ionisation energies in HSE06, one-shot or self-consistent, against 9 from photoemission on oxides and GaN: 7% off on average (our mark is 10%), and 3 are too large in size; the changes between them are 71% off (mark 50%), and 24 of 27 go the right way. This missed our marks. A search with twice the effort, from another seed, found a lower form, by over 0.02 J/m², in 3 of 34 films with an ending or moved ions that keep their phase. The largest gain was 0.09 J/m², or 8% of their mean surface energy. The records give the forms so found, but a film with no such start may have missed as much. With hydrogen on the faces, the levels depend on which of several nearly tied arrangements is lowest. In 33 of our first 94 watered films with several forms, those within 0.1 eV of each other differed by over 0.5 eV in the vacuum's step, and by up to 1.9 eV, or 30% of an ionisation energy. One-shot gaps are wider than self-consistent ones by 10% in TiO2, 32% in CeO2, and within 5% of them in our other compounds that had both."}], "members": [{"member": "bare", "r²SCAN+rVV10": 9.27, "one-shot HSE06": 10.11}, {"member": "1 × (H2O taken up) on each face", "note": "It was cut through a plane of cations, which left at least one face grooved or stepped, with its outer plane only partly filled. Its layers here are equal groups of cations in order of their heights as cut, and one may span two planes. It lies on another cut of the crystal than the one that breaks the fewest bonds, on which it ended higher or left its phase. Like films may lie on either cut, and a difference between them can be mainly due to that. The bare film that its change counts from lies on another cut of the crystal, so that change includes rearranging the film from one cut to the other.", "r²SCAN+rVV10": 7.62, "one-shot HSE06": 8.46}, {"member": "3 × (H2O taken up) on each face", "note": "Some of its molecules are on no cation, and its levels depend on how those are turned, so they aren't compared."}, {"member": "1 × (HF taken up) on each face", "note": "It was cut through a plane of cations, which left at least one face grooved or stepped, with its outer plane only partly filled. Its layers here are equal groups of cations in order of their heights as cut, and one may span two planes. It lies on another cut of the crystal than the one that breaks the fewest bonds, on which it ended higher or left its phase. Like films may lie on either cut, and a difference between them can be mainly due to that. The bare film that its change counts from lies on another cut of the crystal, so that change includes rearranging the film from one cut to the other.", "r²SCAN+rVV10": 9.07, "one-shot HSE06": 9.91}], "agreement": {"margin": 0.05, "one-shot HSE06 against r²SCAN+rVV10": {"on_each_member's_sign": {"agree": 3, "disagree": 0}, "on_each_pair's_order": {"agree": 3, "disagree": 0}, "mean_difference": 0.84, "mean_absolute_difference_as_percent_of_the_mean_size": 9.7, "mean_absolute_difference_in_changes_between_members_as_percent_of_their_mean_size": 0.0}}}, {"quantity": "the mean surface stress, in N/m", "methods_and_checks": [{"for": ["bare"], "about": "Single points, in VASP unless another code is named, on r²SCAN+rVV10 structures that the learned potential PET-MAD searched, at 0 K with static nuclei. One-shot HSE06 is HSE06's energy and levels on r²SCAN+rVV10's orbitals, without self-consistency. It hasn't been checked against measurements. A search with twice the effort, from another seed, found a lower form, by over 0.02 J/m², in 0 of 40 bare films that keep their phase. The largest gain was 0.00 J/m², or 0% of their mean surface energy. The records give the forms so found, but a film with no such start may have missed as much."}, {"for": ["1 × (H2O taken up) on each face", "3 × (H2O taken up) on each face", "1 × (HF taken up) on each face"], "about": "Single points, in VASP unless another code is named, on r²SCAN+rVV10 structures that the learned potential PET-MAD searched, at 0 K with static nuclei. One-shot HSE06 is HSE06's energy and levels on r²SCAN+rVV10's orbitals, without self-consistency. It hasn't been checked against measurements. A search with twice the effort, from another seed, found a lower form, by over 0.02 J/m², in 3 of 34 films with an ending or moved ions that keep their phase. The largest gain was 0.09 J/m², or 8% of their mean surface energy. The records give the forms so found, but a film with no such start may have missed as much."}], "members": [{"member": "bare", "r²SCAN+rVV10": -2.94}, {"member": "1 × (H2O taken up) on each face", "note": "It was cut through a plane of cations, which left at least one face grooved or stepped, with its outer plane only partly filled. Its layers here are equal groups of cations in order of their heights as cut, and one may span two planes. It lies on another cut of the crystal than the one that breaks the fewest bonds, on which it ended higher or left its phase. Like films may lie on either cut, and a difference between them can be mainly due to that. The bare film that its change counts from lies on another cut of the crystal, so that change includes rearranging the film from one cut to the other.", "r²SCAN+rVV10": -2.32}, {"member": "3 × (H2O taken up) on each face", "note": "Some of its molecules are on no cation, and its levels depend on how those are turned, so they aren't compared.", "r²SCAN+rVV10": -3.18}, {"member": "1 × (HF taken up) on each face", "note": "It was cut through a plane of cations, which left at least one face grooved or stepped, with its outer plane only partly filled. Its layers here are equal groups of cations in order of their heights as cut, and one may span two planes. It lies on another cut of the crystal than the one that breaks the fewest bonds, on which it ended higher or left its phase. Like films may lie on either cut, and a difference between them can be mainly due to that. The bare film that its change counts from lies on another cut of the crystal, so that change includes rearranging the film from one cut to the other.", "r²SCAN+rVV10": -2.81}]}, {"quantity": "the mean surface energy of its two faces, against free H2O at 0 K, in J/m²", "methods_and_checks": ["Single points, in VASP unless another code is named, on r²SCAN+rVV10 structures that the learned potential PET-MAD searched, at 0 K with static nuclei. One-shot HSE06 is HSE06's energy and levels on r²SCAN+rVV10's orbitals, without self-consistency. r²SCAN+rVV10's adsorption energies of water, with no vibrations, against 10 heats measured on oxides' powders: 39% off on average (our mark is 25%), and 10 are too large in size; the changes between them are 59% off (mark 50%), and 26 of 33 go the right way. This missed our marks. r²SCAN+rVV10's adsorption energies of water and ammonia, with no vibrations, against 6 from thermal desorption off single faces of TiO2 and MgO: 24% off on average (our mark is 25%), and 5 are too large in size; the changes between them are 40% off (mark 50%), and 6 of 6 go the right way. This met our marks. r²SCAN+rVV10's surface energies with water, against 7 measured on powders: 62% off on average (our mark is 25%), and 0 are too large in size; the changes between them are 92% off (mark 50%), and 13 of 17 go the right way. This missed our marks. A search with twice the effort, from another seed, found a lower form, by over 0.02 J/m², in 3 of 34 films with an ending or moved ions that keep their phase. The largest gain was 0.09 J/m², or 8% of their mean surface energy. The records give the forms so found, but a film with no such start may have missed as much."], "members": [{"member": "1 × (H2O taken up) on each face", "note": "It was cut through a plane of cations, which left at least one face grooved or stepped, with its outer plane only partly filled. Its layers here are equal groups of cations in order of their heights as cut, and one may span two planes. It lies on another cut of the crystal than the one that breaks the fewest bonds, on which it ended higher or left its phase. Like films may lie on either cut, and a difference between them can be mainly due to that. The bare film that its change counts from lies on another cut of the crystal, so that change includes rearranging the film from one cut to the other.", "r²SCAN+rVV10": 0.261, "r²SCAN": 0.06, "PBEsol": -0.008, "LDA": 0.05, "one-shot HSE06": -0.067}, {"member": "3 × (H2O taken up) on each face", "note": "Some of its molecules are on no cation, and its levels depend on how those are turned, so they aren't compared.", "r²SCAN+rVV10": -0.692, "r²SCAN": -0.677, "PBEsol": -0.811, "LDA": -1.314, "one-shot HSE06": -0.492}], "agreement": {"margin": 0.02, "all methods": {"on_each_member's_sign": {"agree": 1, "disagree": 1}, "on_each_pair's_order": {"agree": 1, "disagree": 0}}, "r²SCAN against r²SCAN+rVV10": {"on_each_member's_sign": {"agree": 2, "disagree": 0}, "on_each_pair's_order": {"agree": 1, "disagree": 0}, "mean_difference": -0.093, "mean_absolute_difference_as_percent_of_the_mean_size": 22.7, "mean_absolute_difference_in_changes_between_members_as_percent_of_their_mean_size": 22.7}, "PBEsol against r²SCAN+rVV10": {"on_each_member's_sign": {"agree": 1, "disagree": 0, "too_close_to_tell": 1}, "on_each_pair's_order": {"agree": 1, "disagree": 0}, "mean_difference": -0.194, "mean_absolute_difference_as_percent_of_the_mean_size": 40.7, "mean_absolute_difference_in_changes_between_members_as_percent_of_their_mean_size": 15.7}, "LDA against r²SCAN+rVV10": {"on_each_member's_sign": {"agree": 2, "disagree": 0}, "on_each_pair's_order": {"agree": 1, "disagree": 0}, "mean_difference": -0.417, "mean_absolute_difference_as_percent_of_the_mean_size": 87.4, "mean_absolute_difference_in_changes_between_members_as_percent_of_their_mean_size": 43.1}, "one-shot HSE06 against r²SCAN+rVV10": {"on_each_member's_sign": {"agree": 1, "disagree": 1}, "on_each_pair's_order": {"agree": 1, "disagree": 0}, "mean_difference": -0.064, "mean_absolute_difference_as_percent_of_the_mean_size": 55.4, "mean_absolute_difference_in_changes_between_members_as_percent_of_their_mean_size": 55.4}}}, {"quantity": "the film's energy over the compound's usual crystal, against free H2O at 0 K, in meV per cation", "methods_and_checks": ["Single points, in VASP unless another code is named, on r²SCAN+rVV10 structures that the learned potential PET-MAD searched, at 0 K with static nuclei. One-shot HSE06 is HSE06's energy and levels on r²SCAN+rVV10's orbitals, without self-consistency. r²SCAN+rVV10's adsorption energies of water, with no vibrations, against 10 heats measured on oxides' powders: 39% off on average (our mark is 25%), and 10 are too large in size; the changes between them are 59% off (mark 50%), and 26 of 33 go the right way. This missed our marks. r²SCAN+rVV10's adsorption energies of water and ammonia, with no vibrations, against 6 from thermal desorption off single faces of TiO2 and MgO: 24% off on average (our mark is 25%), and 5 are too large in size; the changes between them are 40% off (mark 50%), and 6 of 6 go the right way. This met our marks. r²SCAN+rVV10's surface energies with water, against 7 measured on powders: 62% off on average (our mark is 25%), and 0 are too large in size; the changes between them are 92% off (mark 50%), and 13 of 17 go the right way. This missed our marks. A search with twice the effort, from another seed, found a lower form, by over 0.02 J/m², in 3 of 34 films with an ending or moved ions that keep their phase. The largest gain was 0.09 J/m², or 8% of their mean surface energy. The records give the forms so found, but a film with no such start may have missed as much."], "members": [{"member": "1 × (H2O taken up) on each face", "note": "It was cut through a plane of cations, which left at least one face grooved or stepped, with its outer plane only partly filled. Its layers here are equal groups of cations in order of their heights as cut, and one may span two planes. It lies on another cut of the crystal than the one that breaks the fewest bonds, on which it ended higher or left its phase. Like films may lie on either cut, and a difference between them can be mainly due to that. The bare film that its change counts from lies on another cut of the crystal, so that change includes rearranging the film from one cut to the other.", "r²SCAN+rVV10": 168.6, "r²SCAN": 124.5, "PBEsol": 95.8, "LDA": 104.5, "one-shot HSE06": 97.3}, {"member": "3 × (H2O taken up) on each face", "note": "Some of its molecules are on no cation, and its levels depend on how those are turned, so they aren't compared.", "r²SCAN+rVV10": -83.2, "r²SCAN": -70.3, "PBEsol": -116.3, "LDA": -256.1, "one-shot HSE06": -14.9}], "agreement": {"margin": 3.0, "all methods": {"on_each_member's_sign": {"agree": 2, "disagree": 0}, "on_each_pair's_order": {"agree": 1, "disagree": 0}}, "r²SCAN against r²SCAN+rVV10": {"on_each_member's_sign": {"agree": 2, "disagree": 0}, "on_each_pair's_order": {"agree": 1, "disagree": 0}, "mean_difference": -15.6, "mean_absolute_difference_as_percent_of_the_mean_size": 22.6, "mean_absolute_difference_in_changes_between_members_as_percent_of_their_mean_size": 22.6}, "PBEsol against r²SCAN+rVV10": {"on_each_member's_sign": {"agree": 2, "disagree": 0}, "on_each_pair's_order": {"agree": 1, "disagree": 0}, "mean_difference": -52.9, "mean_absolute_difference_as_percent_of_the_mean_size": 42.1, "mean_absolute_difference_in_changes_between_members_as_percent_of_their_mean_size": 15.8}, "LDA against r²SCAN+rVV10": {"on_each_member's_sign": {"agree": 2, "disagree": 0}, "on_each_pair's_order": {"agree": 1, "disagree": 0}, "mean_difference": -119.0, "mean_absolute_difference_as_percent_of_the_mean_size": 94.1, "mean_absolute_difference_in_changes_between_members_as_percent_of_their_mean_size": 43.2}, "one-shot HSE06 against r²SCAN+rVV10": {"on_each_member's_sign": {"agree": 2, "disagree": 0}, "on_each_pair's_order": {"agree": 1, "disagree": 0}, "mean_difference": -1.5, "mean_absolute_difference_as_percent_of_the_mean_size": 55.4, "mean_absolute_difference_in_changes_between_members_as_percent_of_their_mean_size": 55.4}}}, {"quantity": "the energy of the change from the bare film, against free H2O at 0 K, in eV for each (H2O taken up)", "methods_and_checks": ["Single points, in VASP unless another code is named, on r²SCAN+rVV10 structures that the learned potential PET-MAD searched, at 0 K with static nuclei. One-shot HSE06 is HSE06's energy and levels on r²SCAN+rVV10's orbitals, without self-consistency. r²SCAN+rVV10's adsorption energies of water, with no vibrations, against 10 heats measured on oxides' powders: 39% off on average (our mark is 25%), and 10 are too large in size; the changes between them are 59% off (mark 50%), and 26 of 33 go the right way. This missed our marks. r²SCAN+rVV10's adsorption energies of water and ammonia, with no vibrations, against 6 from thermal desorption off single faces of TiO2 and MgO: 24% off on average (our mark is 25%), and 5 are too large in size; the changes between them are 40% off (mark 50%), and 6 of 6 go the right way. This met our marks. r²SCAN+rVV10's surface energies with water, against 7 measured on powders: 62% off on average (our mark is 25%), and 0 are too large in size; the changes between them are 92% off (mark 50%), and 13 of 17 go the right way. This missed our marks. A search with twice the effort, from another seed, found a lower form, by over 0.02 J/m², in 3 of 34 films with an ending or moved ions that keep their phase. The largest gain was 0.09 J/m², or 8% of their mean surface energy. The records give the forms so found, but a film with no such start may have missed as much."], "members": [{"member": "1 × (H2O taken up) on each face", "note": "It was cut through a plane of cations, which left at least one face grooved or stepped, with its outer plane only partly filled. Its layers here are equal groups of cations in order of their heights as cut, and one may span two planes. It lies on another cut of the crystal than the one that breaks the fewest bonds, on which it ended higher or left its phase. Like films may lie on either cut, and a difference between them can be mainly due to that. The bare film that its change counts from lies on another cut of the crystal, so that change includes rearranging the film from one cut to the other.", "r²SCAN+rVV10": -2.921, "r²SCAN": -2.782, "PBEsol": -2.602, "LDA": -2.961, "one-shot HSE06": -2.711}, {"member": "3 × (H2O taken up) on each face", "note": "Some of its molecules are on no cation, and its levels depend on how those are turned, so they aren't compared.", "r²SCAN+rVV10": -1.477, "r²SCAN": -1.317, "PBEsol": -1.292, "LDA": -1.708, "one-shot HSE06": -1.128}], "agreement": {"margin": 0.03, "all methods": {"on_each_member's_sign": {"agree": 2, "disagree": 0}, "on_each_pair's_order": {"agree": 1, "disagree": 0}}, "r²SCAN against r²SCAN+rVV10": {"on_each_member's_sign": {"agree": 2, "disagree": 0}, "on_each_pair's_order": {"agree": 1, "disagree": 0}, "mean_difference": 0.149, "mean_absolute_difference_as_percent_of_the_mean_size": 6.8, "mean_absolute_difference_in_changes_between_members_as_percent_of_their_mean_size": 1.5}, "PBEsol against r²SCAN+rVV10": {"on_each_member's_sign": {"agree": 2, "disagree": 0}, "on_each_pair's_order": {"agree": 1, "disagree": 0}, "mean_difference": 0.252, "mean_absolute_difference_as_percent_of_the_mean_size": 11.5, "mean_absolute_difference_in_changes_between_members_as_percent_of_their_mean_size": 9.3}, "LDA against r²SCAN+rVV10": {"on_each_member's_sign": {"agree": 2, "disagree": 0}, "on_each_pair's_order": {"agree": 1, "disagree": 0}, "mean_difference": -0.135, "mean_absolute_difference_as_percent_of_the_mean_size": 6.2, "mean_absolute_difference_in_changes_between_members_as_percent_of_their_mean_size": 13.2}, "one-shot HSE06 against r²SCAN+rVV10": {"on_each_member's_sign": {"agree": 2, "disagree": 0}, "on_each_pair's_order": {"agree": 1, "disagree": 0}, "mean_difference": 0.28, "mean_absolute_difference_as_percent_of_the_mean_size": 12.7, "mean_absolute_difference_in_changes_between_members_as_percent_of_their_mean_size": 9.6}}}]}